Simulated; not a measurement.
{"formula": "C4H10CuN12", "space_group": "P2_1/c", "property": "orbital make-up of the electronic states", "method": {"name": "r²SCAN+rVV10, with Löwdin's projections of the states", "program": "our DFT code", "known_error": "In our tests on 61 crystals, our DFT code and VASP agreed within 0.05 eV on a centre and 1 point on a share nine times in ten, but another choice of orbitals often changes a share by 10 to 60% of itself, and typically moves a centre by 0.1 eV, or by 0.3 for an early metal's d and 0.7 for a metal's p."}, "notes": ["Our DFT code projects the states on free atoms' orbitals, made orthogonal by Löwdin's method, and our own script averages over energy, so counts and shares are approximate.", "A shell's centre is the mean energy of the middle 80% of its filled states, over all its element's atoms, and its marks are the means around their 10% and 90% points. Its count includes its share of the bonds, so a formally empty shell has one too.", "What a shell has below the lowest energy that is counted, as in the 2s bands of N, O and F, is left out, so its count can be short.", "Energies are from the valence-band top, and states are counted down to −12 eV. A shell may have gaps between its marks, so its centre is a mean and needn't be a level. Weight in a distant band can pull a mark far out, and the centre too.", "The shares of the highest filled and the lowest empty state are means over any states that are degenerate with them. Those within 0.3 eV can differ, since a flatter band nearby can outweigh that state.", "The rest of the states lies in shells that aren't named, such as most elements' outer s, or in no orbital, as between the atoms. Most metals' empty p shells aren't projected on, so their neighbours' counts and shares take in part of that weight.", "The remaining notes are on the crystal's structure and ground state.", "Without a U, the gap in r²SCAN+rVV10 of a compound with moments on an open d shell can be several times too narrow.", "r²SCAN+rVV10 can choose the wrong magnetic order, or give one to a crystal that really has none."], "caution": "The crystal's structure or ground state is in some doubt; see the notes after the results.", "structure": {"cell": {"a": 6.148, "b": 9.767, "c": 7.637, "beta": 91.58}, "sites": [["Cu", "2a", 0, 0, 0], ["C", "4e", 0.0375, 0.2466, 0.6582], ["C", "4e", 0.252, 0.6103, 0.9762], ["N", "4e", 0.1565, 0.1514, 0.7404], ["N", "4e", 0.1491, 0.1371, 0.1405], ["N", "4e", 0.1773, 0.7376, 0.8953], ["N", "4e", 0.2465, 0.6402, 0.4861], ["N", "4e", 0.3508, 0.2138, 0.772], ["N", "4e", 0.3474, 0.1614, 0.2132], ["H", "4e", 0.1946, 0.5993, 0.1098], ["H", "4e", 0.1894, 0.5257, 0.8973], ["H", "4e", 0.3071, 0.6677, 0.6078], ["H", "4e", 0.3781, 0.6049, 0.4192], ["H", "4e", 0.4287, 0.6083, 0.9774]], "relaxed_in": "r²SCAN+rVV10", "starting_structure": "a measured one from the Crystallography Open Database"}, "values": {"filled_shells": {"Cu 3d": {"electrons_per_atom": 9.3, "centre_eV": -2.43, "lower_mark_eV": -4.7, "upper_mark_eV": -0.9}, "C 2p": {"electrons_per_atom": 2.6, "centre_eV": -5.81, "lower_mark_eV": -10.0, "upper_mark_eV": -2.6}, "N 2p": {"electrons_per_atom": 3.4, "centre_eV": -5.01, "lower_mark_eV": -9.8, "upper_mark_eV": -1.2}, "H 1s": {"electrons_per_atom": 0.6, "centre_eV": -6.14, "lower_mark_eV": -9.3, "upper_mark_eV": -2.8}}, "shares_within_0.3_eV_of_the_valence_band_top_percent": {"N 2p": 64, "Cu 3d": 21, "H 1s": 3, "C 2p": 2, "the rest": 9}, "shares_within_0.3_eV_of_the_conduction_band_bottom_percent": {"Cu 3d": 56, "N 2p": 32, "C 2p": 1, "H 1s": 1, "the rest": 11}, "shares_of_the_highest_filled_state_percent": {"N 2p": 65, "Cu 3d": 22, "H 1s": 3, "C 2p": 2, "the rest": 9}, "shares_of_the_lowest_empty_state_percent": {"Cu 3d": 57, "N 2p": 30, "C 2p": 1, "H 1s": 1, "the rest": 12}, "other_spins_edge_below_the_valence_band_top_eV": 0.32, "other_spins_edge_above_the_conduction_band_bottom_eV": 2.24, "top_and_bottom_have_opposite_spins": true}, "ground_state": {"method": "r²SCAN+rVV10", "program": "our DFT code", "energy_above_hull_meV_per_atom": 300, "magnetic_order": "ferromagnetic", "kind_of_order_is_decided_in_this_method": false}, "notes_on_the_results": {"notes": ["The remaining notes are on the crystal's structure and ground state.", "The magnetic order is undecided, since the lowest states are too close to rank with confidence.", "The gap depends on the order: in r²SCAN+rVV10 and on the same k-points, another state, with opposed spins and no net moment, has a gap that is 0.12 eV wider."]}, "run_times": {"this_property": ["Our DFT code, r²SCAN+rVV10 single point with density of states (54 atoms, 48 k-points, 432-point k-mesh for the density of states, spin-polarised): 5.5 min on 16 vCPUs (Intel Xeon)."]}}